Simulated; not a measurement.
{"formula": "AgAu14Ga", "space_group": "Amm2", "property": "Mössbauer parameters", "of": {"nucleus": "197Au"}, "method": {"name": "r²SCAN", "program": "dft", "known_error": "Those of linear gold(I) were 11 to 38% too small, and those of square-planar gold(III) up to 1.9 mm/s off, most of all where the measured one is near zero."}, "notes": ["Spin–orbit coupling is left out, which can move the gradients at and beside Au. In our tests it moved some heavy elements' by next to nothing, and Bi's in Bi₂Se₃ by over half."], "caution": "Some of these results are doubtful; see the notes after them.", "structure": {"cell": {"a": 9.522, "b": 5.865, "c": 9.987}, "sites": [["Ag", "2a", 0, 0, 0], ["Au", "2b", 0.5, 0, 0.1627], ["Au", "2b", 0.5, 0, 0.6623], ["Au", "4c", 0.2452, 0, 0.3328], ["Au", "4c", 0.2507, 0, 0.8322], ["Au", "4d", 0, 0.2492, 0.7504], ["Au", "4e", 0.5, 0.2484, 0.4134], ["Au", "8f", 0.2453, 0.2485, 0.5808], ["Ga", "2a", 0, 0, 0.5031]], "relaxed_in": "r²SCAN", "starting_structure": "a calculated one from the Alexandria database"}, "values": {"sites": {"Au1": {"isomer_shift_mm_per_s": null, "quadrupole_splitting_mm_per_s": 0.25}, "Au2": {"isomer_shift_mm_per_s": null, "quadrupole_splitting_mm_per_s": 0.27, "Vzz_1e21_V_per_m2": 2.56, "asymmetry": 0.01, "Vzz_axis": "along a"}, "Au3": {"isomer_shift_mm_per_s": null, "quadrupole_splitting_mm_per_s": 0.59, "Vzz_1e21_V_per_m2": 5.52, "asymmetry": 0.25, "Vzz_axis": "along its bonds to Au and Ga"}, "Au4": {"isomer_shift_mm_per_s": null, "quadrupole_splitting_mm_per_s": 0.26, "Vzz_1e21_V_per_m2": 2.41, "asymmetry": 0.01, "Vzz_axis": "along its bonds to Ag and Au"}, "Au5": {"isomer_shift_mm_per_s": null, "quadrupole_splitting_mm_per_s": 1.02, "Vzz_1e21_V_per_m2": 9.22, "asymmetry": 0.52, "Vzz_axis": "at 13° to its shortest bond (to Ga)"}, "Au6": {"isomer_shift_mm_per_s": null, "quadrupole_splitting_mm_per_s": 0.12}, "Au7": {"isomer_shift_mm_per_s": null, "quadrupole_splitting_mm_per_s": 0.63, "Vzz_1e21_V_per_m2": 5.59, "asymmetry": 0.59, "Vzz_axis": "at 14° to its shortest bond (to Ga)"}}}, "ground_state": {"method": "r²SCAN", "program": "dft", "energy_above_hull_meV_per_atom": 25, "magnetic_order": "none"}, "notes_on_the_results": {"notes": ["The parameters are for atoms at rest. Velocities are for the γ ray of 77.3 keV. The splitting has the sign of eQVzz, for the ground level's tabulated quadrupole moment Q of +547 mb (Stone, IAEA, INDC(NDS)-0833, 2021). A site's number counts its element's sites in the structure's order.", "At Au1 the isomer shift comes out as −0.62 mm/s.", "At Au1, a coarser mesh of k-points changes the quadrupole splitting by 0.07 mm/s.", "So its gradient, in 10²¹ V/m², isn't given as a value: Vzz = +2.35 along a and η = 0.18.", "At Au2 the isomer shift comes out as −0.79 mm/s.", "At Au2, a coarser mesh of k-points changes the quadrupole splitting by 0.05 mm/s.", "At Au3 the isomer shift comes out as −0.77 mm/s.", "At Au4 the isomer shift comes out as −0.86 mm/s.", "At Au4, a coarser mesh of k-points changes the quadrupole splitting by 0.04 mm/s.", "At Au5 the isomer shift comes out as −0.09 mm/s.", "At Au5, a coarser mesh of k-points changes the quadrupole splitting by 0.06 mm/s.", "At Au6 the isomer shift comes out as −0.92 mm/s.", "At Au6, a coarser mesh of k-points changes the quadrupole splitting by 0.04 mm/s.", "So its gradient, in 10²¹ V/m², isn't given as a value: Vzz = +1.01 along a and η = 0.76.", "At Au7 the isomer shift comes out as −0.44 mm/s.", "At Au7, a coarser mesh of k-points changes the quadrupole splitting by 0.03 mm/s.", "By Löwdin's projections in the DFT code, Au3's d orbitals hold 9.76 electrons, and dxy + dx²−y² − (dxz + dyz)/2 − dz² is +0.02, with z along the axis of Vzz; Au5's d orbitals hold 9.74 electrons, and dxy + dx²−y² − (dxz + dyz)/2 − dz² is +0.04, with z along the axis of Vzz; Au7's d orbitals hold 9.76 electrons, and dxy + dx²−y² − (dxz + dyz)/2 − dz² is +0.02, with z along the axis of Vzz. These counts move charge from anions to cations, so they compare only between sites with like neighbours, and to about 0.03 electron. A positive imbalance makes Vzz more positive, but uneven p orbitals, which aren't counted, often outweigh it.", "The isomer shift is against a source in Pt, from the density at the nucleus by a straight line that is fitted to the measured shifts of 12 sites. It misses those by nearly a fifth of their range, so the shift isn't given as a value."]}, "run_times": {"this_property": ["r²SCAN single point with electric field gradients (16 atoms, 847 k-points): 98 s on 16 vCPUs (Intel Xeon).", "r²SCAN single point with electric field gradients on a coarser k-mesh as a check (16 atoms, 336 k-points): 3.1 min on 4 vCPUs (Intel Xeon).", "r²SCAN single point (16 atoms, 768 k-points): 2.5 min on 16 vCPUs (Intel Xeon).", "Together these used 78 vCPU-minutes."]}}